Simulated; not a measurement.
{"formula": "SrMg2ZnIn4", "space_group": "R-3m", "property": "relaxed structure and formation energy", "method": {"name": "r²SCAN", "program": "dft", "known_error": "On alloys and other crystals with few anions or none in our tests, it missed measured formation enthalpies by 0.05 eV per atom and volumes by 1.5% on average. Its competing phases and elements may have used any of our builds. Put on one zero, their energies agreed within 0.13 meV per atom in nine of ten, but about one magnetic run in fifty ended in another state."}, "notes": ["The hull is built from a list of measured and predicted phases of these elements, in the same method. Most of those were relaxed by a learned potential and then loosely by DFT, which in a few left the potential's cell as it was.", "The states at the Fermi level are averaged over about 0.1 eV.", "A label such as In1 counts that element's sites, in the structure's order.", "Our list of phases has no other structure of this formula, so none was compared."], "values": {"formation_energy_eV_per_atom": -0.202, "energy_above_hull_meV_per_atom": 127, "cohesive_energy_eV_per_atom": 2.24, "band_gap_eV": 0.0, "states_at_fermi_level_per_eV_per_atom": 0.31, "unenhanced_sommerfeld_coefficient_mJ_per_K2_per_mol_of_atoms": 0.73, "density_g_per_cm3": 5.37, "volume_Å3_per_atom": 25.54, "magnetic_order": "none", "dimensions_of_bonding": 3, "is_polar": false, "nearest_neighbours_Å": {"Zn–In": 2.81, "Mg–In": 2.97, "Sr–In": 3.47}, "neighbours": {"Sr": "8 In (6 at 3.47 and 2 at 3.70 Å) and 6 Mg at 3.92 Å", "Mg": "7 In (3 at 2.97, 3 at 3.06 and 1 at 3.13 Å), 3 Zn at 3.56 Å and 3 Sr at 3.92 Å", "Zn": "8 In (2 at 2.81 and 6 at 3.06 Å) [cube]", "In1": "3 Zn at 3.06 Å, 4 Mg (3 at 3.06 and 1 at 3.13 Å), 6 In (3 at 3.38 and 3 at 3.55 Å) and 1 Sr at 3.70 Å", "In2": "1 Zn at 2.81 Å, 3 Mg at 2.97 Å, 3 In at 3.38 Å and 3 Sr at 3.47 Å"}, "lowest_mixture_of_other_formulas": [{"formula": "SrMgIn3", "space_group": "I-4m2", "share_of_atoms": 0.536, "formation_energy_eV_per_atom": -0.444, "structure_is_from": "the Materials Project"}, {"formula": "Mg3In4", "space_group": "Cmmm", "share_of_atoms": 0.188, "formation_energy_eV_per_atom": -0.123, "structure_is_by_analogy": true}, {"formula": "MgZn2", "space_group": "P6_3/mmc", "share_of_atoms": 0.188, "formation_energy_eV_per_atom": -0.165, "structure_is_from": "the Materials Project"}, {"formula": "SrIn4", "space_group": "I4/mmm", "share_of_atoms": 0.089, "formation_energy_eV_per_atom": -0.407, "structure_is_from": "the Materials Project"}], "energy_above_that_mixture_meV_per_atom": 127}, "structure": {"cell": {"a": 4.988, "c": 28.441}, "sites": [["Sr", "3a", 0, 0, 0], ["Mg", "6c", 0, 0, 0.2401], ["Zn", "3b", 0, 0, 0.5], ["In", "6c", 0, 0, 0.1301], ["In", "6c", 0, 0, 0.4012]], "relaxed_in": "r²SCAN", "before_relaxation": {"source": "a calculated one from the Alexandria database", "space_group": "R-3m", "cell": {"a": 5.073, "c": 27.917}, "sites": [["Sr", "3a", 0, 0, 0], ["Mg", "6c", 0, 0, 0.2463], ["Zn", "3b", 0, 0, 0.5], ["In", "6c", 0, 0, 0.1295], ["In", "6c", 0, 0, 0.397]]}}, "notes_on_the_results": {"notes": ["DFT reaches this structure both by itself and after a learned potential has taken the relaxation's first steps. No distortion of lower symmetry was looked for, except any that an order of spins or orbitals brings, so the crystal may be unstable against one.", "The formation energy is relative to fcc Sr (ferromagnetic in r²SCAN, unlike the real metal; the moments lower that metal by about 8 meV per Sr atom), hcp Mg, hcp Zn and tetragonal In.", "No moments survive from a start with parallel spins."]}, "run_times": {"relaxation_and_ground_state": ["The learned potential PET-MAD, first guess at the structure, which DFT may not use (8 atoms): 16 s on 4 vCPUs (AMD EPYC).", "r²SCAN single point, 5 runs (8 atoms): from 8 s (196 k-points, light settings) to 22 s (500 k-points) on 4 vCPUs (Intel Xeon), summing to 83 s.", "r²SCAN relaxation (8 atoms, 242 k-points, 5 steps): 6 s on 16 vCPUs (AMD EPYC).", "r²SCAN relaxation (8 atoms, 81 k-points, 6 steps): 18 s on 4 vCPUs (Intel Xeon).", "r²SCAN single point with band energies (8 atoms, 256 k-points, bands at 150 k-points): 11 s on 16 vCPUs (Intel Xeon).", "Together these used 12 vCPU-minutes."]}}